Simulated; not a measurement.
{"formula": "La2IrAgAu", "space_group": "P4/nmm", "property": "Mössbauer parameters", "of": {"nucleus": "193Ir"}, "method": {"name": "r²SCAN", "program": "dft", "known_error": "These runs use's own PAW data, which differ from the ground state's."}, "notes": ["Spin–orbit coupling is left out, which can move the gradients at and beside Ir and Au. In our tests it moved some heavy elements' by next to nothing, and Bi's in Bi₂Se₃ by over half."], "values": {"sites": {"Ir": {"isomer_shift_mm_per_s": 3.53, "quadrupole_splitting_mm_per_s": 2.66, "Vzz_1e21_V_per_m2": 17.3, "asymmetry": 0, "Vzz_axis": "along c (towards a neighbouring La)"}}}, "structure": {"origin_choice": 2, "cell": {"a": 4.267, "c": 13.835}, "sites": [["La", "2c", 0.25, 0.25, 0.198], ["La", "2c", 0.25, 0.25, 0.6057], ["Ir", "2c", 0.25, 0.25, 0.3892], ["Ag", "2a", 0.75, 0.25, 0], ["Au", "2c", 0.25, 0.25, 0.8588]], "relaxed_in": "r²SCAN", "starting_structure": "a calculated one from the Alexandria database"}, "ground_state": {"method": "r²SCAN", "program": "dft", "energy_above_hull_meV_per_atom": 46, "magnetic_order": "none"}, "notes_on_the_results": {"notes": ["The parameters are for atoms at rest. Velocities are for the γ ray of 73 keV. The splitting has the sign of eQVzz, for the ground level's tabulated quadrupole moment Q of +751 mb (Stone, IAEA, INDC(NDS)-0833, 2021).", "By Löwdin's projections in the DFT code, Ir's d orbitals hold 8.20 electrons, and dxy + dx²−y² − (dxz + dyz)/2 − dz² is +0.11, with z along the axis of Vzz. These counts move charge from anions to cations, so they compare only between sites with like neighbours, and to about 0.03 electron. A positive imbalance makes Vzz more positive, but uneven p orbitals, which aren't counted, often outweigh it.", "The isomer shift is against Ir metal, from the density at the nucleus by a straight line that is fitted to the measured shifts of 7 sites. So few sites make the known error itself unsure, and five of them are complex ions, which we calculated in salts of our own choice."]}, "run_times": {"this_property": ["r²SCAN single point with electric field gradients (10 atoms, 1,568 k-points): 4.8 min on 4 vCPUs (Intel Xeon).", "r²SCAN single point with electric field gradients on a coarser k-mesh as a check (10 atoms, 726 k-points): 2.2 min on 4 vCPUs (Intel Xeon).", "r²SCAN single point (10 atoms, 384 k-points): 31 s on 4 vCPUs (AMD EPYC).", "Together these used 30 vCPU-minutes."]}}